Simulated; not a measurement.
{"formula": "NaOH", "space_group": "Cmcm", "property": "orbital make-up of the electronic states", "method": {"name": "r²SCAN+rVV10, with Löwdin's projections of the states", "program": "our DFT code", "known_error": "In our tests on 61 crystals, our DFT code and VASP agreed within 0.05 eV on a centre and 1 point on a share nine times in ten, but another choice of orbitals often changes a share by 10 to 60% of itself, and typically moves a centre by 0.1 eV, or by 0.3 for an early metal's d and 0.7 for a metal's p."}, "notes": ["Our DFT code projects the states on free atoms' orbitals, made orthogonal by Löwdin's method, and our own script averages over energy, so counts and shares are approximate.", "A shell's centre is the mean energy of the middle 80% of its filled states, over all its element's atoms, and its marks are the means around their 10% and 90% points. Its count includes its share of the bonds, so a formally empty shell has one too.", "What a shell has below the lowest energy that is counted, as in the 2s bands of N, O and F, is left out, so its count can be short.", "Energies are from the valence-band top, and states are counted down to −12 eV. A shell may have gaps between its marks, so its centre is a mean and needn't be a level. Weight in a distant band can pull a mark far out, and the centre too.", "The shares of the highest filled and the lowest empty state are means over any states that are degenerate with them. Those within 0.3 eV can differ, since a flatter band nearby can outweigh that state.", "The remaining notes are on the crystal's structure and ground state.", "A real form can lie above another if it is made at high pressure or temperature. DFT can also misrank two forms, as r²SCAN puts rutile above anatase, and hcp Co above bcc.", "The gap in r²SCAN+rVV10 is typically 20 to 30% too narrow, by our tests."], "caution": "Some of these results are doubtful; see the notes after them.", "values": {"filled_shells": {"O 2p": {"electrons_per_atom": 5.2, "centre_eV": -1.66, "lower_mark_eV": -4.8, "upper_mark_eV": -0.3}, "H 1s": {"electrons_per_atom": 0.3, "centre_eV": -4.71, "lower_mark_eV": -5.3, "upper_mark_eV": -4.0}}, "shares_within_0.3_eV_of_the_valence_band_top_percent": {"O 2p": 98, "the rest": 1}, "shares_within_0.3_eV_of_the_conduction_band_bottom_percent": {"H 1s": 12, "O 2p": 7, "the rest": 82}, "shares_of_the_highest_filled_state_percent": {"O 2p": 99, "the rest": 1}, "shares_of_the_lowest_empty_state_percent": {"H 1s": 11, "O 2p": 4, "the rest": 85}}, "structure": {"cell": {"a": 3.368, "b": 10.839, "c": 3.357}, "sites": [["Na", "4c", 0, 0.1597, 0.25], ["O", "4c", 0, 0.3697, 0.25], ["H", "4c", 0, 0.4585, 0.25]], "relaxed_in": "r²SCAN+rVV10", "starting_structure": "a calculated one from the Materials Project"}, "ground_state": {"method": "r²SCAN+rVV10", "program": "our DFT code", "energy_above_hull_meV_per_atom": 12, "magnetic_order": "none"}, "notes_on_the_results": {"notes": ["The rest of the states lies in shells that aren't named, such as most elements' outer s, or in no orbital, as between the atoms. At the conduction-band bottom it is so large that the named shells are a poor description. Most metals' empty p shells aren't projected on, so their neighbours' counts and shares take in part of that weight.", "The remaining notes are on the crystal's structure and ground state.", "The crystal lies 12 meV per atom above another structure of this formula, one from the Materials Project in space group Pbcm."]}, "run_times": {"this_property": ["Our DFT code, r²SCAN+rVV10 single point with density of states (6 atoms, 8×8×8 k-mesh, 17×17×17 k-mesh for the density of states): 8 s on 16 vCPUs (AMD EPYC)."]}}